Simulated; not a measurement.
{"formula": "MgMnF4", "space_group": "P2_1/c", "property": "band gap and magnetic moments under pressure", "method": {"name": "r²SCAN+U (U = 1.7 eV on Mn), from cells of slightly less and more volume with the shape and atoms relaxed, at 0 K", "program": "dft", "known_error": "In our tests of r²SCAN on nine mostly stiff crystals without moments, the gap's dE/d ln V was on average 1.0 eV from the measured one and its dE/dP 7 meV per GPa, though a soft crystal's error per GPa can be many times that, and those tests say nothing of a magnet's slopes."}, "notes": ["The remaining notes are on the crystal's structure and ground state.", "In our tests on five chlorides and bromides, the gap in r²SCAN with a U was up to 1.5 eV too narrow. We have tested no fluoride, whose gap may be several eV too narrow.", "r²SCAN+U can choose the wrong magnetic order, or give one to a crystal that really has none."], "caution": "Some of these results are doubtful; see the notes after them.", "structure": {"cell": {"a": 5.688, "b": 4.787, "c": 5.672, "beta": 111.6}, "sites": [["Mg", "2a", 0, 0, 0], ["Mn", "2d", 0.5, 0, 0.5], ["F", "4e", 0.1367, 0.2054, 0.3331], ["F", "4e", 0.3374, 0.6767, 0.6328]], "relaxed_in": "r²SCAN+U (U = 1.7 eV on Mn)", "starting_structure": "a calculated one from the Alexandria database"}, "values": {"gap_slope_with_pressure_meV_per_GPa": -3.2, "gap_slope_with_log_volume_eV": 0.31, "least_direct_gap_slope_with_log_volume_eV": 0.27, "log_moment_slope_with_log_volume": 0.04, "hydrostatic_bulk_modulus_GPa": 94.9}, "ground_state": {"method": "r²SCAN+U", "program": "dft", "energy_above_hull_meV_per_atom": 7, "band_gap_eV": 4.42, "magnetic_order": "antiferromagnetic"}, "notes_on_the_results": {"notes": ["With 2% less and more volume (steps of 0.02 in ln V), and the shape and atoms relaxed, in the same magnetic order, the pressure changes by +1.95 and −1.84 GPa, which is a bulk modulus of 94.9 GPa. Each 1% of volume changes a by 0.44%, b by 0.24% and c by 0.43%, and the angles too.", "The r²SCAN+U gap changes by −4 meV when squeezed and by +8 meV when stretched, so dE/d ln V is 0.31 eV and dE/dP is −3.2 meV per GPa. The two sides differ, so that slope is rough.", "The least direct gap changes by −4 meV when squeezed and by +7 meV when stretched, so its dE/d ln V is 0.27 eV and its dE/dP is −2.9 meV per GPa.", "The integral of the spin density's size, which is 0.82 μB per atom, changes by −0.07% when squeezed and by +0.08% when stretched, so d ln m/d ln V is 0.04.", "A slope of under 1 eV in the volume is within the method's error, so even its sign is unsure."]}, "run_times": {"this_property": ["r²SCAN+U relaxation in a fixed cell, 9 runs (24 atoms, 144 k-points, spin-polarised): from 27 s (3 steps) to 40 s (4 steps) on 16 vCPUs (AMD EPYC), summing to 5.0 min.", "r²SCAN+U single point with band energies, 3 runs (24 atoms, 144 k-points, bands at 45 k-points, spin-polarised): 19 to 25 s each on 16 vCPUs (AMD EPYC), summing to 64 s.", "Together these used 97 vCPU-minutes."]}}